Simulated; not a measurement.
{"series": "Capture at the levels of v_C in 4H-SiC", "what_changes": "the charge", "about": "These values are gathered from the members' own records, and the series may have further members that aren't given here. A pair of members is compared in the methods that have both. The methods disagree on it if two put it in opposite orders, each by more than any stated margin, and it's otherwise too close to tell if one is within that margin. Signs are counted likewise. A percentage is null where the mean size is within the margin. Agreement between methods doesn't show that they're right.", "quantities": [{"quantity": "the level above the valence band, in eV", "methods_and_checks": ["DFT, in supercells of 120 to 224 sites, with the screened hybrid HSE06, r²SCAN with 1/ε∞ of exact exchange (DD-r²SCAN), the middle-range hybrid HISS and plain r²SCAN. Each has its own band edges and its own curves, along the line between the two charges' minima. A small v is a vacancy. HSE06's levels passed their lab check, missing 55 measured ones, mostly in Si, Ge and GaN, by 0.13 eV on average (10% of the gap), while HISS's and r²SCAN's failed it. HSE06's differences within a host missed by 0.14 eV, nearly their own mean size, its only three in oxides were about 0.4 eV too shallow, and no gate oxide or silicon nitride was checked."], "members": [{"member": "(+2/+1)", "note": "It lies on the quasi-cubic site of C. Its own record has further notes.", "HSE06": 1.67, "DD-r²SCAN": 1.76, "HISS": 2.03, "r²SCAN": 1.22}, {"member": "(+1/0)", "note": "It lies on the quasi-cubic site of C. Its own record has further notes.", "HSE06": 1.75, "DD-r²SCAN": 1.99, "HISS": 2.11, "r²SCAN": 1.46}, {"member": "(0/-1)", "note": "It lies on the quasi-cubic site of C. -1 is never the stable charge. Its own record has further notes.", "HSE06": 2.76, "DD-r²SCAN": 2.83, "HISS": 3.14, "r²SCAN": 2.27}, {"member": "(-1/-2)", "note": "It lies on the quasi-cubic site of C. -1 is never the stable charge. Its own record has further notes.", "HSE06": 2.73, "DD-r²SCAN": 2.9, "HISS": 3.08, "r²SCAN": 2.35}], "agreement": {"margin": 0.03, "all methods": {"on_each_member's_sign": {"agree": 4, "disagree": 0}, "on_each_pair's_order": {"agree": 5}}, "DD-r²SCAN against HSE06": {"on_each_member's_sign": {"agree": 4, "disagree": 0}, "on_each_pair's_order": {"agree": 5, "disagree": 0}, "mean_difference": 0.143, "mean_absolute_difference_as_percent_of_the_mean_size": 6.4, "mean_absolute_difference_in_changes_between_members_as_percent_of_their_mean_size": 13.9}, "HISS against HSE06": {"on_each_member's_sign": {"agree": 4, "disagree": 0}, "on_each_pair's_order": {"agree": 5, "disagree": 0}, "mean_difference": 0.363, "mean_absolute_difference_as_percent_of_the_mean_size": 16.3, "mean_absolute_difference_in_changes_between_members_as_percent_of_their_mean_size": 2.1}, "r²SCAN against HSE06": {"on_each_member's_sign": {"agree": 4, "disagree": 0}, "on_each_pair's_order": {"agree": 5, "disagree": 0}, "mean_difference": -0.402, "mean_absolute_difference_as_percent_of_the_mean_size": 18.1, "mean_absolute_difference_in_changes_between_members_as_percent_of_their_mean_size": 15.8}}}, {"quantity": "the mean of the two charges' relaxation energies, in eV", "methods_and_checks": ["DFT, in supercells of 120 to 224 sites, with the screened hybrid HSE06, r²SCAN with 1/ε∞ of exact exchange (DD-r²SCAN), the middle-range hybrid HISS and plain r²SCAN. Each has its own band edges and its own curves, along the line between the two charges' minima. A small v is a vacancy. These missed their lab check: 20 in HSE06, mostly in GaN, were too large by 0.17 eV on average (53% of their mean), as an offset and not a factor, though changes within a host were good to 28%."], "members": [{"member": "(+2/+1)", "note": "It lies on the quasi-cubic site of C. Its own record has further notes.", "HSE06": 0.59, "DD-r²SCAN": 0.59, "HISS": 0.64, "r²SCAN": 0.54}, {"member": "(+1/0)", "note": "It lies on the quasi-cubic site of C. Its own record has further notes.", "HSE06": 0.69, "DD-r²SCAN": 0.71, "HISS": 0.77}, {"member": "(0/-1)", "note": "It lies on the quasi-cubic site of C. -1 is never the stable charge. Its own record has further notes.", "HSE06": 0.61, "DD-r²SCAN": 0.67, "HISS": 0.68, "r²SCAN": 0.62}, {"member": "(-1/-2)", "note": "It lies on the quasi-cubic site of C. -1 is never the stable charge. Its own record has further notes.", "HSE06": 0.66, "DD-r²SCAN": 0.69, "HISS": 0.78, "r²SCAN": 0.62}]}, {"quantity": "the classical barrier to capturing an electron, in eV, where the level is in the gap and the curves give one under 2.5", "methods_and_checks": ["DFT, in supercells of 120 to 224 sites, with the screened hybrid HSE06, r²SCAN with 1/ε∞ of exact exchange (DD-r²SCAN), the middle-range hybrid HISS and plain r²SCAN. Each has its own band edges and its own curves, along the line between the two charges' minima. A small v is a vacancy. These missed their lab check: half of 16 in HSE06 were 0.12 to 2.3 eV where the measured activation energy is under 0.09, so a high one doesn't show that the real capture is slow."], "members": [{"member": "(+2/+1)", "note": "It lies on the quasi-cubic site of C. Its own record has further notes. HSE06's, DD-r²SCAN's, HISS's and r²SCAN's rest on an extended curve."}, {"member": "(+1/0)", "note": "It lies on the quasi-cubic site of C. Its own record has further notes. HSE06's, DD-r²SCAN's and HISS's rest on an extended curve."}, {"member": "(0/-1)", "note": "It lies on the quasi-cubic site of C. -1 is never the stable charge. Its own record has further notes. HSE06's, DD-r²SCAN's, HISS's and r²SCAN's rest on an extended curve.", "HSE06": 0.02, "DD-r²SCAN": 0.0, "HISS": 0.0, "r²SCAN": 0.03}, {"member": "(-1/-2)", "note": "It lies on the quasi-cubic site of C. -1 is never the stable charge. Its own record has further notes.", "HSE06": 0.04, "DD-r²SCAN": 0.01, "HISS": 0.03, "r²SCAN": 0.07}]}, {"quantity": "the classical barrier to capturing a hole, in eV, where the level is in the gap and the curves give one under 2.5", "methods_and_checks": ["DFT, in supercells of 120 to 224 sites, with the screened hybrid HSE06, r²SCAN with 1/ε∞ of exact exchange (DD-r²SCAN), the middle-range hybrid HISS and plain r²SCAN. Each has its own band edges and its own curves, along the line between the two charges' minima. A small v is a vacancy. These missed their lab check: half of 16 in HSE06 were 0.12 to 2.3 eV where the measured activation energy is under 0.09, so a high one doesn't show that the real capture is slow."], "members": [{"member": "(+2/+1)", "note": "It lies on the quasi-cubic site of C. Its own record has further notes."}, {"member": "(+1/0)", "note": "It lies on the quasi-cubic site of C. Its own record has further notes. r²SCAN's rests on an extended curve."}, {"member": "(0/-1)", "note": "It lies on the quasi-cubic site of C. -1 is never the stable charge. Its own record has further notes. HSE06's rests on an extended curve."}, {"member": "(-1/-2)", "note": "It lies on the quasi-cubic site of C. -1 is never the stable charge. Its own record has further notes. HSE06's is not found, as too few points count."}]}]}